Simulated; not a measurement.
{"formula": "B4C", "space_group": "Cm", "property": "the elastic constants, and the bulk, shear and Young's moduli", "method": {"name": "small strains, starting from the crystal as relaxed in LAK", "program": "VASP 6.6.1", "run_in": "LAK", "as_run": ["VASP strained the relaxed crystal, in LAK."], "by_quantity": ["elastic constant C₁₁, elastic constant C₁₂, elastic constant C₁₃, elastic constant C₃₃, elastic constant C₄₄, elastic constant C₆₆: LAK; in the model cell's axes, which needn't be the real crystal's"], "in_general": "The cell is strained slightly along each independent direction, its atoms are relaxed, and the elastic constants are read from the stresses, in the ground state's own method and magnetic order. The moduli are Hill's means for a dense polycrystal at 0 K. They say how a perfect crystal gives at first, and nothing of when it yields or breaks. Our DFT code, VASP or ABINIT gives the forces and stresses, and our own scripts fit the constants to them. Outside our DFT code they also relax the atoms, and they correct VASP's stress for its cutoff.", "caveats": ["Real boron carbide has mostly B₁₁C icosahedra and C–B–C chains, and is rhombohedral because the C takes different places in different icosahedra. In this ordered monoclinic model it always takes the same."]}, "notes": ["VASP strained the relaxed crystal, in LAK."], "values": {"bulk_modulus_in_GPa": 243, "shear_modulus_in_GPa": 221, "Young's_modulus_in_GPa": 508}, "structure": {"cell": {"a": 8.784, "b": 5.616, "c": 5.071, "beta": 118.9}, "sites": [["B", "2a", 0, 0, 0], ["B", "2a", 0.1857, 0, 0.6555], ["B", "2a", 0.3838, 0, 0.6306], ["B", "2a", 0.6941, 0, 0.8093], ["B", "4b", 0.0251, 0.1623, 0.3231], ["B", "4b", 0.133, 0.2562, 0.1187], ["B", "4b", 0.2511, 0.2541, 0.5136], ["B", "4b", 0.3568, 0.1608, 0.3045], ["C", "2a", 0.1964, 0, 0.9938], ["C", "2a", 0.5736, 0, 0.9236], ["C", "2a", 0.8167, 0, 0.7009]], "relaxed_in": "LAK", "starting_structure": "a calculated one from the Materials Project"}, "notes_on_the_results": {"notes": ["Elastic constants in GPa (atoms relaxed under strains of about 1%, x along a and y in the plane of a and b): C₁₁ = 533, C₁₂ = 85.9, C₁₃ = 84.9, C₂₂ = 580, C₂₃ = 76.8, C₃₃ = 582, C₄₄ = 226, C₅₅ = 213, C₆₆ = 203, C₁₅ = −34.2, C₂₅ = 43.6, C₃₅ = 37.9, C₄₆ = 37.2.", "A polycrystal, by Hill's mean: bulk modulus 243 GPa, shear modulus 221 GPa, Young's modulus 508 GPa, Poisson's ratio 0.15."]}, "run_times": {"this_calculation": ["The learned potential PET-OMat, finite-difference Hessian to precondition DFT's relaxation, 9 runs (15 atoms): 11 to 14 s each on 4 vCPUs (AMD EPYC), summing to 1.9 min.", "VASP, LAK relaxation in a fixed cell for the elastic constants, 9 runs (15 atoms, 150 k-points): from 78 s (3 steps) to 3.8 min (4 steps) on 16 vCPUs, summing to 20 min.", "Together these used 5.3 vCPU-hours."]}}